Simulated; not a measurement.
{"formula": "Tb2Pd2In", "space_group": "P4/mbm", "property": "electric field gradients and quadrupole couplings", "method": {"name": "r²SCAN", "program": "our DFT code", "known_error": "In our tests on 74 crystals, 83 quadrupole couplings of various elements lay typically 10% from the measured ones, and within 25% four times in five, though small ones can be far off."}, "notes": ["The gradients are for atoms at rest. Vzz is the tensor's principal value of largest size. A coupling is the size of eQVzz/h, for the isotope's tabulated quadrupole moment Q (Stone, IAEA, INDC(NDS)-0833, 2021).", "Spin–orbit coupling is left out, which can move the gradients at and beside In. In our tests it moved some heavy elements' by next to nothing, and Bi's in Bi₂Se₃ by over half.", "The gradient at Pd is what is left of large parts that cancel. In our repeats of gradients over 0.3 × 10²¹ V/m² that passed our other checks, our DFT code's and VASP's sizes differed by over a quarter at 3 of 36 sites of Pd and 12 of 55 of Pt.", "In our tests on five metals of lanthanides with 4f in the core, each relaxed in both codes, our DFT code's and VASP's gradients at atoms other than the lanthanide and Pt differed by up to a quarter, and small ones and their asymmetries by more.", "Any hyperfine field from the 4f moments of Tb is left out.", "The remaining notes are on the crystal's structure and ground state.", "Tb is calculated as trivalent, with its 4f electrons held in the core, so their moment and levels are left out. Its PAW file is pslibrary's, regenerated with an added f projector that was set by agreement with VASP."], "caution": "Some of these results are doubtful; see the notes after them.", "values": {"sites": {"Tb": {"Vzz_1e21_V_per_m2": null}, "Pd": {"Vzz_1e21_V_per_m2": 12.1, "asymmetry": 0.34, "isotope": "105Pd", "quadrupole_coupling_size_MHz": 193, "highest_NQR_line_MHz": 56.7}, "In": {"Vzz_1e21_V_per_m2": 8.55, "asymmetry": 0.0, "Vzz_axis": "along c", "isotope": "115In", "quadrupole_coupling_size_MHz": 160, "highest_NQR_line_MHz": 26.6}}}, "structure": {"cell": {"a": 7.705, "c": 3.702}, "sites": [["Tb", "4g", 0.1743, 0.6743, 0], ["Pd", "4h", 0.3723, 0.8723, 0.5], ["In", "2b", 0, 0, 0.5]], "relaxed_in": "r²SCAN", "starting_structure": "a calculated one from the Materials Project"}, "ground_state": {"method": "r²SCAN", "program": "our DFT code", "energy_above_hull_meV_per_atom": 0, "magnetic_order_without_4f_moments": "none"}, "notes_on_the_results": {"notes": ["In 10²¹ V/m², Vzz comes out as +6.56 (asymmetry 0.22) at Tb. That isn't given as a value, since the 4f electrons are frozen as a round shell, which leaves out their own gradient.", "By Löwdin's projections, In's p orbital along the axis of Vzz holds 0.71 electrons, and the two across it 0.85 each on average. These counts move charge from anions to cations, so they compare only between sites with like neighbours, and to about 0.03 electron. In our tests an imbalance of under 0.2 electron followed the gradient poorly.", "At Pd, a coarser mesh of k-points may change the gradient by up to a quarter, or by 0.04 × 10²¹ V/m² where it is small.", "The remaining notes are on the crystal's structure and ground state.", "Learned potentials relaxed some other structures of this formula and put them higher, and DFT didn't calculate them, so one may still be lower."]}, "run_times": {"this_property": ["Our DFT code, r²SCAN single point with electric field gradients, 2 runs (10 atoms): 11 s (882 k-points) and 22 s (1,782 k-points) on 16 vCPUs (AMD EPYC).", "Our DFT code, r²SCAN single point (10 atoms, 400 k-points): 40 s on 4 vCPUs (AMD EPYC).", "Together these used 11 vCPU-minutes."]}}